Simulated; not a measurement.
{"formula": "NaTlNpCl6", "space_group": "P-31c", "property": "magnetic ground state among collinear orders", "method": {"name": "r²SCAN+U (U = 1 eV on Np)", "program": "dft", "known_error": "Our tests don't give its error for the magnetic order of a compound of Np or Pu, and it can choose the wrong order, or give one to a crystal that really has none."}, "notes": ["The moments are spins alone, and a site's is that within a sphere whose radius is about 0.4 of its atom's shortest bond.", "The values with spin–orbit coupling rest on a further run, with no atom moved and the spins started along c. All the others leave it out. A small change in an actinide's spin doesn't show that the coupling matters little.", "The moments on neptunium are the spins alone, without the orbital moment, which opposes the spin and is usually as large or larger. The real moments on neptunium, and their order, may be quite different, or they may vanish.", "With spin–orbit coupling a gap in r²SCAN+U is usually too narrow, so it needn't be nearer the real one than the gap without."], "caution": "Some of these results are doubtful; see the notes after them.", "structure": {"cell": {"a": 7.098, "c": 13.499}, "sites": [["Na", "2c", "1/3", "2/3", 0.25], ["Tl", "2b", 0, 0, 0], ["Np", "2d", "2/3", "1/3", 0.25], ["Cl", "12i", 0.0195, 0.3757, 0.6389]], "relaxed_in": "r²SCAN+U (U = 1 eV on Np)", "starting_structure": "a calculated one from the Alexandria database"}, "values": {"magnetic_order": "ferromagnetic", "kind_of_order_is_decided_in_this_method": false, "net_moment_μB_per_formula_unit": 3.0, "magnetisation_T": 0.12, "site_moments_μB": {"Np": 2.88}, "with_spin_orbit": {"sizes_of_spin_moments_μB": {"Np": 2.74}, "net_spin_moment_μB_per_formula_unit": 2.87}, "without_it_on_the_same_k_points": {"sizes_of_spin_moments_μB": {"Np": 2.88}, "net_spin_moment_μB_per_formula_unit": 3.0}}, "ground_state": {"method": "r²SCAN+U", "program": "dft", "energy_above_hull_meV_per_atom": 7}, "notes_on_the_results": {"notes": ["The magnetic order is undecided, since the lowest states are too close to rank with confidence. One of them has opposed spins and no net moment, and the values are for another. The spins lie 7.1 Å or more apart and hardly couple, so they would be paramagnetic at all but the lowest temperatures.", "This is the lowest state found from seven collinear starts. With the full k-points, and relaxed only where that promised a gain, the best other state, in which the share of Np–Np pairs that are opposed is none at 7.10 Å and all at 7.90 Å, lies 0.1 meV per Np higher.", "The electrons with a U may settle in several states, and this is the lowest that a search found in this cell. A run that starts from free atoms' orbitals, with high parallel spins, ends instead in a metal. That lies 89 meV per atom above the lowest state that a search of the orbitals finds, with both on a starting guess that a learned potential had relaxed and DFT hadn't."]}}